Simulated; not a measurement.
{"subject": "Segregation of C in place of Si to the Σ3 (112)[1-10] symmetric tilt boundary of CoSi2 (fluorite)", "series": ["Guests in place of Si at the Σ3 (112)[1-10] symmetric tilt boundary of CoSi2 (fluorite), in which the guest changes", "C in place of Si at the grain boundaries of CoSi2 (fluorite), in which the boundary changes"], "method": "Plane-wave PAW r²SCAN, at a cutoff of 510 eV, with no spin–orbit coupling, zero-point energy or entropy. The periodic cell has 198 sites and one guest for every 1.04 nm² of the boundary, 9.2 Å from its images. Its size is fixed, and its second boundary, whose atoms are held, is 12.1 Å away. The learned potential PET-MAD proposed forms at the boundary from 91 starts. r²SCAN relaxed 9 of those forms, mostly the likeliest to be lowest. The perfect crystal, in a cell of 96 sites, was searched likewise. Throughout, the perfect crystal included, the guest replaces one Si atom. It may prefer another sort of site, which isn't compared here. A guest beside a vacancy wasn't tried, and a large one may lie lower there. Relaxations ran to 0.015 eV/Å, looser than the program's default, on 4 k-points with a Gaussian smearing of 0.25 eV. Each energy is a single point on 24 k-points, at a smearing of 0.15 eV, with a search for lower electronic states, extrapolated to no smearing. In those the program solves a few k-points and interpolates to the rest, which isn't its default, and the search's trials take a coarser mesh. The other cells' meshes are about as dense. The other methods are such single points on r²SCAN's lowest structures, scaled to their own volume of CoSi2: PBEsol (390 eV, lengths × 0.9993) and RPBE (390 eV, lengths × 1.0144). Neighbours are an element's atoms up to 1.25 times as far as its nearest. A segregation energy is a form's energy less that of the guest's lowest form in the perfect crystal, so a negative one means that the boundary binds it. Whether the guest would dissolve or precipitate isn't tested.", "known_errors": "In our tests on 6 cases in conducting compounds, twice the area moved the lowest segregation energy by 0.03 eV on average (3% of the mean size, and at most 0.05 eV), and the change in the work of separation by 0.02 eV on average (2% of the mean size, and at most 0.03 eV). Harder searches on other potentials found a form over 0.05 eV lower, in the bulk or at the boundary, in 1 of 20 random cases, and on the faces in 1 of 20. The wider cells were of NiAl, RuAl and TiN, the searches were in those, ZrN and TaN, and neither had a silicide or an antisite. ", "lab_check": "Too few measurements could be compared to pass or fail our segregation energies in conducting compounds. Against the only one, a loosely measured free energy in NiAl, r²SCAN bound the guest too strongly, by 438% of the measured size.", "clean_boundary": {"method": "r²SCAN", "crystal": "fluorite", "sigma": 3, "disorientation_deg": 60.0, "energy_J_m2": 0.712, "excess_volume_A": 0.14, "work_of_separation_J_m2": 3.52, "roomiest_hole_radius_A": 2.33, "roomiest_hole_radius_in_the_bulk_A": 2.3, "repeat_in_coincidence_cells": 1, "found_by": "A search of 869 trials on interatomic potentials, ranked by the learned PET-MAD, varied the grains' slide, the boundary's number of atoms and its repeat, at the crystal's composition. r²SCAN relaxed the lowest candidates, and this is the lowest of those that ended soundly, or the simplest that ties with it."}, "in_the_perfect_crystal": [{"form": "in place of Si", "r²SCAN": {"site_without_the_guest": {"neighbours": "4 Co at a mean 2.30 Å and 6 Si at a mean 2.66 Å", "Voronoi_volume_A3": 13.5}, "guest_off_that_site_A": 0.5, "guest_to_neighbours_A": {"Co": [1.9, 1.95, 1.96, 1.96], "Si": [2.38, 2.38, 2.39]}, "guest_Voronoi_volume_A3": 10.0, "largest_move_of_the_host_A": 0.6, "guest_Bader_charge_e": -0.94}}], "at_the_boundary": [{"form": "in place of Si, 1.2 Å from the plane", "such_places_per_nm2": 2.89, "r²SCAN": {"site_without_the_guest": {"neighbours": "4 Co at a mean 2.30 Å and 6 Si at a mean 2.71 Å", "Voronoi_volume_A3": 13.7}, "guest_off_that_site_A": 0.39, "guest_to_neighbours_A": {"Co": [1.88, 1.91, 2.0, 2.0], "Si": [2.3, 2.41, 2.43]}, "guest_Voronoi_volume_A3": 10.0, "largest_move_of_the_host_A": 0.59, "guest_Bader_charge_e": -0.95, "segregation_energy_eV": -0.88}}, {"form": "in place of Si, 0.6 Å from the plane", "such_places_per_nm2": 2.89, "r²SCAN": {"site_without_the_guest": {"neighbours": "4 Co at a mean 2.40 Å and 6 Si at a mean 2.68 Å", "Voronoi_volume_A3": 14.1}, "guest_off_that_site_A": 0.89, "guest_to_neighbours_A": {"Co": [1.88, 2.09, 2.09], "Si": [1.98, 2.19, 2.2]}, "guest_Voronoi_volume_A3": 9.9, "largest_move_of_the_host_A": 1.27, "guest_Bader_charge_e": -1.64, "segregation_energy_eV": -0.86}}, {"form": "in place of Si, 2.6 Å from the plane", "such_places_per_nm2": 2.89, "r²SCAN": {"site_without_the_guest": {"neighbours": "4 Co at a mean 2.30 Å and 6 Si at a mean 2.66 Å", "Voronoi_volume_A3": 13.4}, "guest_off_that_site_A": 0.62, "guest_to_neighbours_A": {"Co": [1.83, 1.85, 1.87, 1.88], "Si": [2.0]}, "guest_Voronoi_volume_A3": 9.1, "largest_move_of_the_host_A": 0.81, "guest_Bader_charge_e": -1.22, "segregation_energy_eV": -0.81}}, {"form": "in place of Si, 0.1 Å from the plane (the tightest site)", "such_places_per_nm2": 2.89, "r²SCAN": {"site_without_the_guest": {"neighbours": "5 Co at a mean 2.35 Å and 6 Si at a mean 2.77 Å", "Voronoi_volume_A3": 13.2}, "guest_off_that_site_A": 0.54, "guest_to_neighbours_A": {"Co": [1.83, 2.04, 2.04, 2.12, 2.13], "Si": [2.36, 2.77, 2.89, 2.89]}, "guest_Voronoi_volume_A3": 10.3, "largest_move_of_the_host_A": 1.07, "guest_Bader_charge_e": -0.88, "segregation_energy_eV": -0.31}}, {"form": "in place of Si, 3.3 Å from the plane", "such_places_per_nm2": 2.89, "r²SCAN": {"site_without_the_guest": {"neighbours": "4 Co at a mean 2.30 Å and 6 Si at a mean 2.64 Å", "Voronoi_volume_A3": 13.3}, "guest_off_that_site_A": 0.57, "guest_to_neighbours_A": {"Co": [1.84, 1.9, 1.93, 2.01], "Si": [2.25, 2.46, 2.62]}, "guest_Voronoi_volume_A3": 9.6, "largest_move_of_the_host_A": 0.96, "guest_Bader_charge_e": -0.94, "segregation_energy_eV": -0.19}}, {"form": "in place of Si, 0.7 Å from the plane", "such_places_per_nm2": 2.89, "r²SCAN": {"site_without_the_guest": {"neighbours": "3 Co at a mean 2.26 Å and 6 Si at a mean 2.57 Å", "Voronoi_volume_A3": 13.3}, "guest_off_that_site_A": 0.84, "guest_to_neighbours_A": {"Si": [1.93, 1.93, 1.93], "Co": [2.28, 2.28, 2.82]}, "guest_Voronoi_volume_A3": 11.5, "largest_move_of_the_host_A": 0.31, "guest_Bader_charge_e": -2.21, "segregation_energy_eV": -0.17}}, {"form": "in place of Si, on the plane (the roomiest site)", "such_places_per_nm2": 2.89, "r²SCAN": {"site_without_the_guest": {"neighbours": "3 Co at a mean 2.29 Å and 5 Si at a mean 2.64 Å", "Voronoi_volume_A3": 15.8}, "guest_to_neighbours_A": {"Co": [1.9, 1.92, 2.01], "Si": [2.26, 2.68, 2.68]}, "guest_Voronoi_volume_A3": 13.0, "largest_move_of_the_host_A": 0.5, "guest_Bader_charge_e": -0.84, "segregation_energy_eV": -0.13}}], "lowest_form": {"segregation_energy_eV": {"r²SCAN": -0.88, "PBEsol": -0.85, "RPBE": -0.68}, "agreement": "The methods agree on the sign. In r²SCAN, PBEsol and RPBE the boundary binds the guest. They span 0.20 eV, or 23% of the largest."}, "cohesion": {"method": "The cell is parted at the weakest cut that was found for the clean boundary (others may be as weak) by 13 Å of vacuum, with a dipole correction, and relaxed. The change in the work of separation is the guest's energy on the faces less that in its lowest form at the boundary (Rice and Wang's measure), so a positive one strengthens it and a negative one embrittles it. This is ideal brittle parting, with no plasticity, and it matters only as far as the guest gathers there. r²SCAN relaxed 7 of the potential's forms on the faces.", "lab_check": "Too few measurements could be compared to pass or fail our changes to cohesion in conducting compounds. r²SCAN had the right sign for 0 of 2 guests that mechanical tests find to strengthen NiAl's boundaries, or for 2 of 2 with the guest left where the cut finds it. No other compound was checked.", "doubts": ["Some of these results are doubtful; see the notes after them."], "with_the_guest_in_its_lowest_form_on_or_just_under_either_face": {"form": "in place of Si, 0.4 Å beneath the outermost plane of a face that ends in Co and Si, though open to the vacuum", "r²SCAN": {"site_without_the_guest": {"neighbours": "3 Co at a mean 2.25 Å and 3 Si at a mean 2.54 Å"}, "guest_off_that_site_A": 0.82, "guest_to_neighbours_A": {"Co": [1.75, 1.82, 1.82], "Si": [1.97]}, "largest_move_of_the_host_A": 1.26, "guest_Bader_charge_e": -1.2, "change_in_work_function_eV": 0.08, "segregation_energy_eV": -2.36}, "change_in_work_of_separation_eV_per_guest": {"r²SCAN": -1.49, "PBEsol": -1.32, "RPBE": -1.4}, "at_this_coverage": {"r²SCAN": {"J_m2": -0.23, "percent_of_the_clean_work": -6.5}}, "agreement": "The methods agree on the sign. In r²SCAN, PBEsol and RPBE it lowers the work of separation of the boundary. They span 0.17 eV, or 11% of the largest."}, "with_the_guest_left_where_that_cut_finds_it": {"form": "in place of Si, 0.7 Å beneath the outermost plane of a face that ends in Si, though open to the vacuum", "r²SCAN": {"site_without_the_guest": {"neighbours": "2 Co at a mean 2.21 Å and 3 Si at a mean 2.56 Å"}, "guest_off_that_site_A": 0.69, "guest_to_neighbours_A": {"Co": [1.94, 1.94], "Si": [1.96, 1.96, 2.04]}, "largest_move_of_the_host_A": 0.58, "guest_Bader_charge_e": -2.0, "change_in_work_function_eV": 0.08, "segregation_energy_eV": -1.44}, "change_in_work_of_separation_eV_per_guest": {"r²SCAN": -0.56, "PBEsol": -0.46, "RPBE": -0.61}, "at_this_coverage": {"r²SCAN": {"J_m2": -0.09, "percent_of_the_clean_work": -2.5}}, "agreement": "The methods agree on the sign. In r²SCAN, PBEsol and RPBE it lowers the work of this parting, which isn't the easiest. They span 0.15 eV, or 25% of the largest."}, "notes_on_the_results": {"doubts": ["In r²SCAN, on the faces, the final single point has forces of up to 0.55 eV/Å, so the form may lie somewhat lower.", "So its faces are metastable, and the value of a guest that disturbs them is unsure by up to about 0.9 eV."]}}, "structure": {"about": "The lowest form at the boundary, relaxed in r²SCAN, in Å, from the guest outwards. The boundary is normal to z.", "cell": [[11.276, 0.0, 0.0], [0.0, 9.207, 0.0], [0.0, 0.0, 24.144]], "atoms": "C 0.00 0.00 0.00; Co 0.01 -0.75 1.72; Co 0.01 1.84 -0.54; Co 1.42 -0.22 -1.39; Co -1.41 -0.22 -1.40; Si 0.01 1.53 1.71; Si -1.82 -1.47 0.60; Si 1.83 -1.47 0.60; Si 0.01 0.78 -2.90; Si -1.89 2.12 -1.77; Si 1.91 2.11 -1.76; Si -1.87 0.04 2.82; Si 1.89 0.04 2.82; Si 0.01 -3.05 1.63; Si -1.64 -2.60 -1.61; Si 1.66 -2.60 -1.61; Si -3.59 0.05 -0.38; Si 3.59 0.05 -0.39; Si -1.84 3.08 0.61; Si 1.86 3.08 0.61; Co -1.86 2.36 2.75; Co 1.87 2.36 2.75; Co 0.01 3.08 -2.72; Co -3.72 -0.76 1.68; Si 0.01 -1.49 3.89; Co 3.74 -0.76 1.67; Co -1.82 -3.80 0.38; Co 1.83 -3.80 0.38; Si -1.83 -0.76 -3.80; Si 1.85 -0.76 -3.80; Si -3.75 1.59 1.69; Si 3.77 1.58 1.69; Co -3.76 2.35 -0.43; Si 0.01 4.42 -0.65; Co 3.78 2.35 -0.43; Si -3.77 0.68 -2.77; Si 3.79 0.68 -2.78; Si 0.01 -3.88 -2.95; Si 0.01 3.11 3.86; Co 0.01 0.03 -4.98; Si -3.72 -3.04 1.59; Si 3.74 -3.04 1.59; Co -1.88 -3.04 -3.83; Co 1.90 -3.04 -3.83; Co -1.87 -0.71 4.97; Co 0.01 -3.79 3.79; Co 1.89 -0.71 4.97; Si 0.01 -2.28 -4.98; Si 0.01 2.33 -4.96; Si -1.87 1.60 4.93; Si 1.89 1.60 4.93; Co -3.73 3.03 -2.77; Co 3.75 3.03 -2.77; Si -3.75 -1.48 3.86; Si -1.86 -4.54 2.67; Si 1.88 -4.54 2.67; Si 3.77 -1.48 3.86; Si -1.87 3.81 -3.89; Si 1.89 3.81 -3.89; Si -5.63 -1.38 0.54; Co -5.63 -0.18 -1.58; Si -3.75 -4.56 -0.59; Si 3.76 -4.56 -0.59; Si -1.87 -3.02 4.88; Si 1.89 -3.02 4.88; Si 0.01 0.06 6.06; Si -3.73 -3.87 -2.90; Si 3.75 -3.87 -2.90; Co -3.73 -0.01 -4.90; Co 3.75 -0.01 -4.90; Si -3.74 3.12 3.85; Si 3.76 3.12 3.85; Si -5.63 0.05 2.77; Si -5.63 2.19 -1.80; Si -1.88 0.76 -6.06; Si 1.90 0.76 -6.06; Si -5.63 -2.65 -1.60; Co 0.01 2.35 6.04; Si -5.63 3.17 0.64; Co -3.74 -3.79 3.76; Co 3.76 -3.79 3.76; Si -3.75 -2.30 -4.96; Si -3.75 2.30 -4.96; Si 3.77 -2.30 -4.96; Si 3.77 2.30 -4.96; Co -5.63 2.36 2.76; Co -5.63 -3.71 0.41; Si -5.63 -0.79 -3.87; Co -1.87 3.08 -6.03; Co 1.89 3.08 -6.03; Si -3.75 0.06 6.05; Si 3.77 0.06 6.05; Si 0.01 -0.75 -7.15; Si -1.87 -3.82 -6.03; Si 1.89 -3.82 -6.03; Co -5.63 -3.07 -3.82; Co -3.75 2.35 6.03; Co 3.77 2.35 6.03; Si -1.87 -1.47 7.11; Si 1.89 -1.47 7.11; Si 0.01 -4.55 5.97; Co -5.63 -0.71 4.95; Si -5.63 1.59 4.94; Si -5.63 -4.52 2.67; Co 0.01 -3.06 -7.12; Si -5.63 3.80 -3.88; Si -1.87 3.14 7.11; Si 1.89 3.14 7.11; Si -5.63 -3.02 4.87; Si -3.74 -0.75 -7.12; Si 3.77 -0.75 -7.12; Si 0.01 3.85 -7.12; Co -1.87 -3.78 7.05; Co 1.89 -3.78 7.05; Si -5.63 0.75 -6.02; Co 0.01 -0.72 8.29; Si 0.01 1.68 8.21; Si -3.75 -4.55 5.96; Si 3.77 -4.55 5.96; Co -1.87 0.01 -8.25; Co 1.90 0.01 -8.25; Co -3.75 -3.06 -7.11; Co 3.77 -3.06 -7.11; Si 0.01 -3.00 8.09; Si -1.87 2.30 -8.20; Si -1.87 -2.30 -8.21; Si 1.89 2.30 -8.20; Si 1.90 -2.30 -8.21; Co -5.63 3.07 -6.03; Si -3.75 3.84 -7.12; Si 3.77 3.84 -7.12; Si -5.63 -3.83 -6.03; Co -3.75 -0.72 8.29; Co 3.77 -0.72 8.28; Si -5.62 -1.47 7.09; Si -3.75 1.68 8.20; Si 3.77 1.68 8.20; Si -1.87 0.16 9.14; Si 1.89 0.16 9.14; Si 0.01 0.74 -9.36; Si -3.75 -3.00 8.09; Si 3.78 -3.00 8.08; Si -5.63 3.14 7.10; Co 0.01 3.06 -9.28; Co -5.62 -3.78 7.05; Co -1.87 2.45 9.33; Co 1.89 2.45 9.33; Co -5.63 0.00 -8.22; Si 0.01 -3.84 -9.28; Si -3.75 0.74 -9.36; Si 3.78 0.74 -9.36; Si -5.63 2.30 -8.20; Si -5.63 -2.30 -8.20; Si -1.87 -4.39 9.24; Si 1.89 -4.39 9.24; Co -3.75 3.06 -9.28; Co 3.77 3.06 -9.28; Si 0.01 -1.00 10.52; Si -1.87 -0.75 -10.42; Si 1.89 -0.75 -10.42; Si -3.75 -3.84 -9.28; Si 3.77 -3.84 -9.28; Si -5.63 0.16 9.14; Si 0.01 3.42 10.37; Co 0.01 -3.39 10.38; Co -1.87 -3.04 -10.38; Co 1.89 -3.04 -10.38; Co -5.63 2.45 9.33; Si -1.87 3.83 -10.36; Si 1.89 3.83 -10.36; Si -3.75 -1.00 10.52; Si 3.77 -1.00 10.52; Si -3.75 3.42 10.37; Co -3.75 -3.39 10.38; Si 3.77 3.42 10.37; Co 3.77 -3.39 10.38; Co 0.01 -0.03 -11.62; Si 0.01 2.29 -11.41; Si -1.87 0.78 11.49; Si 1.89 0.78 11.49; Si -5.63 -4.39 9.24; Si 0.01 -2.37 -11.53; Si -5.63 -0.75 -10.41; Co -5.63 -3.03 -10.38; Co -1.87 3.05 11.66; Co 1.89 3.05 11.66; Co -3.75 -0.03 -11.62; Co 3.77 -0.03 -11.62; Si -3.75 2.29 -11.41; Si 3.77 2.29 -11.41; Si -3.75 -2.37 -11.53; Si 3.77 -2.37 -11.53; Si -5.63 3.83 -10.36; Si -1.87 -3.84 11.69; Si 1.89 -3.84 11.69; Si -5.63 0.78 11.49; Co -5.63 3.05 11.66; Si -5.63 -3.84 11.69"}, "run_times": ["relaxations with the learned potential PET-MAD, which propose the guest's sites, 3 runs (96 to 198 atoms): 161 to 883 s each on 16 vCPUs (AMD EPYC, Intel Xeon).", "r²SCAN relaxation, 25 runs (96 to 198 atoms): 70 to 1,664 s each on 8 vCPUs (AMD EPYC, Intel Xeon).", "r²SCAN single point, with a search for lower electronic states, in the DFT code, 2 runs (96 atoms): 477 to 619 s each on 8 vCPUs (AMD EPYC).", "PBEsol stresses of the perfect crystal, for its lattice, in the DFT code (3 atoms): 6 s on 16 vCPUs (AMD EPYC).", "PBEsol single point, with a search for lower electronic states, in the DFT code, 2 runs (96 atoms): 176 to 305 s each on 8 vCPUs (AMD EPYC, Intel Xeon).", "RPBE stresses of the perfect crystal, for its lattice, in the DFT code (3 atoms): 6 s on 16 vCPUs (AMD EPYC).", "RPBE single point, with a search for lower electronic states, in the DFT code, 2 runs (96 atoms): 157 to 163 s each on 8 vCPUs (AMD EPYC).", "r²SCAN single point, with a search for lower electronic states, in the DFT code, 8 runs (198 atoms): 947 to 3,537 s each on 16 vCPUs (AMD EPYC, Intel Xeon).", "PBEsol single point, with a search for lower electronic states, in the DFT code, 3 runs (198 atoms): 24 to 62 s each on one H100.", "PBEsol single point, with a search for lower electronic states, in the DFT code, 2 runs (198 atoms): 26 to 36 s each on one H200.", "RPBE single point, with a search for lower electronic states, in the DFT code, 3 runs (198 atoms): 24 to 56 s each on one H100.", "RPBE single point, with a search for lower electronic states, in the DFT code, 2 runs (198 atoms): 25 to 41 s each on one H200.", "r²SCAN relaxation (198 atoms): 17 s on one H200.", "r²SCAN relaxation, 12 runs (198 atoms): 14 to 27 s each on one H100.", "r²SCAN single point, with a search for lower electronic states, in the DFT code (198 atoms): 78 s on one H200.", "r²SCAN single point, with a search for lower electronic states, in the DFT code, 2 runs (198 atoms): 90 to 152 s each on one H100."]}